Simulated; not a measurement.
{"formula": "C6H17NO2P2", "space_group": "P-1", "property": "Bader charges", "method": {"name": "r²SCAN+rVV10, with Bader's analysis of the density", "program": "our DFT code", "known_error": "In our tests on over 100 crystals, our DFT code's and VASP's mean charges of an element differed by 0.01 e in the median, and by about 0.3 e at most, in perchlorates, where our DFT code's match a calculation with all the electrons."}, "notes": ["Sites are numbered by element in the order of the structure's list, and are given only where an element's atoms differ by 0.05 e or more.", "A Bader charge is not an oxidation state: in a salt it's usually smaller, and in an alloy it also counts how the atoms share the space.", "Our own script averages the atoms' charges, and gives any maximum of the density on a bond between two like atoms of a non-metal or metalloid to those atoms.", "The remaining notes are on the crystal's structure and ground state.", "In a crystal of molecules, the gap in r²SCAN+rVV10 was typically 35 to 45% narrower than by G₀W₀ in our tests."], "values": {"mean_charges_e": {"C": -0.62, "H": 0.09, "P": 3.21, "O": -1.54, "N": -1.08}, "charges_of_unlike_sites_e": {"C1": -0.75, "C2": -0.33, "C3": -0.8, "C4": -0.76, "C5": -0.29, "C6": -0.79, "H1": 0.08, "H2": 0.09, "H3": 0.09, "H4": 0.07, "H5": 0.07, "H6": 0.09, "H7": 0.05, "H8": 0.04, "H9": 0.05, "H10": 0.01, "H11": 0.09, "H12": 0.07, "H13": 0.05, "H14": 0.08, "H15": 0.05, "H16": 0.09, "H17": 0.37}, "mean_basin_volumes_Å3": {"C": 11.6, "H": 6.0, "P": 4.9, "O": 19.0, "N": 12.6}}, "structure": {"cell": {"a": 5.252, "b": 8.87, "c": 10.205, "alpha": 76.9, "beta": 89.85, "gamma": 87.19}, "sites": [["C", "2i", 0.1942, 0.4554, 0.1373], ["C", "2i", 0.2082, 0.2512, 0.3977], ["C", "2i", 0.2072, 0.5813, 0.3722], ["C", "2i", 0.2245, 0.1892, 0.8601], ["C", "2i", 0.2299, 0.0738, 0.6169], ["C", "2i", 0.2292, 0.8644, 0.8717], ["H", "2i", 0.0014, 0.2722, 0.4025], ["H", "2i", -0.0007, 0.5829, 0.3695], ["H", "2i", 0.013, 0.5403, 0.853], ["H", "2i", 0.0175, 0.1879, 0.8526], ["H", "2i", 0.0222, 0.0835, 0.6276], ["H", "2i", 0.0219, 0.881, 0.8627], ["H", "2i", 0.244, 0.1587, 0.3426], ["H", "2i", 0.2549, 0.3602, 0.0911], ["H", "2i", 0.2539, 0.5638, 0.0735], ["H", "2i", 0.2742, 0.9691, 0.5776], ["H", "2i", 0.2725, 0.5627, 0.4765], ["H", "2i", 0.2717, 0.6921, 0.3148], ["H", "2i", 0.2802, 0.1622, 0.9661], ["H", "2i", 0.2885, 0.3029, 0.8093], ["H", "2i", 0.2837, 0.8409, 0.9778], ["H", "2i", 0.2937, 0.7685, 0.8269], ["H", "2i", 0.4882, 0.7908, 0.4729], ["P", "2i", 0.3382, 0.428, 0.3011], ["P", "2i", 0.3653, 0.0407, 0.7855], ["O", "2i", 0.3483, 0.963, 0.2137], ["O", "2i", 0.3753, 0.5834, 0.7002], ["N", "2i", 0.3187, 0.2158, 0.5328]], "relaxed_in": "r²SCAN+rVV10", "starting_structure": "a calculated one from the Materials Project"}, "ground_state": {"method": "r²SCAN+rVV10", "program": "our DFT code", "energy_above_hull_meV_per_atom": 69, "magnetic_order": "none"}, "run_times": {"this_property": ["Our DFT code, r²SCAN+rVV10 single point with Bader charges (56 atoms, 96 k-points): 28 s on 16 vCPUs (AMD EPYC)."]}}